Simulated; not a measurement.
{"formula": "Li2HfTiRh2Ge2", "space_group": "P-4m2", "property": "effective masses", "method": {"name": "r²SCAN without spin–orbit coupling or phonons, as the bare bands' conductivity masses, averaged over each edge's carriers at 300 K", "program": "The DFT code and BoltzTraP2 26.3.1", "known_error": "We have no test on the edges of a gap that may lie between d levels, whose masses depend strongly on the functional."}, "notes": ["A carrier's mass is the harmonic mean over directions.", "The distance to the next band is the least at one k-point, among the states within 0.1 eV of the edge.", "The remaining notes are on the crystal's structure and ground state.", "In an intermetallic compound, boride, carbide or silicide of a transition metal, the gap in r²SCAN can be too wide as well as too narrow."], "structure": {"cell": {"a": 4.311, "c": 6.123}, "sites": [["Li", "2g", 0, 0.5, 0.2648], ["Hf", "1a", 0, 0, 0], ["Ti", "1c", 0.5, 0.5, 0.5], ["Rh", "2g", 0, 0.5, 0.7417], ["Ge", "1b", 0.5, 0.5, 0], ["Ge", "1d", 0, 0, 0.5]], "relaxed_in": "r²SCAN", "starting_structure": "a calculated one from the Open Quantum Materials Database"}, "values": {"electron_mass_mₑ": 0.96, "electron_masses_by_direction_mₑ": {"in the ab plane": 1.4, "along c": 0.61}, "electron_density_of_states_mass_mₑ": 0.95, "effective_density_of_conduction_states_at_300_K_per_cm3": 2.3e+19, "conduction_bottom_at": "M", "distance_to_the_next_conduction_band_eV": 0.17, "hole_mass_mₑ": 0.97, "hole_masses_by_direction_mₑ": {"in the ab plane": 0.78, "along c": 1.8}, "hole_density_of_states_mass_mₑ": 2.0, "effective_density_of_valence_states_at_300_K_per_cm3": 6.9e+19, "valence_top_at": "R", "distance_to_the_next_valence_band_eV": 0.03}, "ground_state": {"method": "r²SCAN", "program": "dft", "energy_above_hull_meV_per_atom": 0, "magnetic_order": "none"}, "run_times": {"this_property": ["r²SCAN single point with band energies, 3 runs (8 atoms, 72 k-points): from 6 s (bands at 60 k-points) to 13 s (bands at 258 k-points) on 4 vCPUs (AMD EPYC), summing to 27 s.", "r²SCAN single point with band energies, 3 runs (8 atoms, 72 k-points): from 12 s (bands at 267 k-points) to 27 s (bands at 320 k-points) on 16 vCPUs (Intel Xeon), summing to 59 s.", "BoltzTraP2, band interpolation and Boltzmann transport (8 atoms, 8 bands, 559 irreducible k-points): 31 s on 4 vCPUs (AMD EPYC).", "Together these used 20 vCPU-minutes."]}}